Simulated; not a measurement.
{"formula": "La2Ir3ZnP4", "space_group": "P-4m2", "property": "relaxed structure and formation energy", "method": {"name": "r²SCAN", "program": "dft", "known_error": "On compounds other than oxides and halides in our tests, it missed measured formation enthalpies by 0.06 eV per atom and volumes by 1.6% on average. Its competing phases and elements may have used any of our builds. Put on one zero, their energies agreed within 0.13 meV per atom in nine of ten, but about one magnetic run in fifty ended in another state."}, "notes": ["A learned potential took the relaxation's first steps, and DFT finished it. No distortion of lower symmetry was looked for, except any that an order of spins or orbitals brings, so the crystal may be unstable against one.", "The values with spin–orbit coupling rest on a further run, with no atom moved. All the others leave it out.", "The hull is built from a list of measured and predicted phases of these elements, in the same method. Most of those were relaxed by a learned potential and then loosely by DFT, which in a few left the potential's cell as it was.", "In our tests the cohesive energies of 22 transition metals missed by 0.4 eV per atom on average, and a compound carries its elements' errors in proportion.", "The states at the Fermi level are averaged over about 0.1 eV.", "A label such as Ir1 counts that element's sites, in the structure's order.", "Our list of phases has no other structure of this formula, so none was compared."], "structure": {"cell": {"a": 4.247, "c": 9.611}, "sites": [["La", "2g", 0, 0.5, 0.2576], ["Ir", "1a", 0, 0, 0], ["Ir", "2g", 0, 0.5, 0.6087], ["Zn", "1b", 0.5, 0.5, 0], ["P", "1c", 0.5, 0.5, 0.5], ["P", "1d", 0, 0, 0.5], ["P", "2g", 0, 0.5, 0.8617]], "relaxed_in": "r²SCAN", "before_relaxation": {"source": "a calculated one from the Alexandria database", "space_group": "P-4m2", "cell": {"a": 4.275, "c": 9.595}, "sites": [["La", "2g", 0, 0.5, 0.2588], ["Ir", "1a", 0, 0, 0], ["Ir", "2g", 0, 0.5, 0.6092], ["Zn", "1b", 0.5, 0.5, 0], ["P", "1c", 0.5, 0.5, 0.5], ["P", "1d", 0, 0, 0.5], ["P", "2g", 0, 0.5, 0.8617]]}}, "values": {"formation_energy_eV_per_atom": -1.046, "energy_above_hull_meV_per_atom": 67, "cohesive_energy_eV_per_atom": 5.47, "band_gap_eV": 0.0, "states_at_fermi_level_per_eV_per_atom": 0.33, "unenhanced_sommerfeld_coefficient_mJ_per_K2_per_mol_of_atoms": 0.78, "density_g_per_cm3": 10.0, "volume_Å3_per_atom": 17.33, "magnetic_order": "none", "formation_energy_with_spin_orbit_eV_per_atom": -1.039, "band_gap_with_spin_orbit_eV": 0.0, "states_at_fermi_level_with_spin_orbit_per_eV_per_atom": 0.33, "dimensions_of_bonding": 3, "is_polar": false, "nearest_neighbours_Å": {"Ir–P": 2.37, "Zn–P": 2.51, "La–P": 3.15}, "neighbours": {"La": "8 P (4 at 3.15 and 4 at 3.21 Å), 7 Ir (2 at 3.26, 4 at 3.27 and 1 at 3.37 Å) and 2 Zn at 3.26 Å [1 more P at 3.81 Å]", "Ir1": "4 P at 2.51 Å, 4 Zn at 3.00 Å and 4 La at 3.26 Å [IrP₄ tetrahedron, angles 106 to 116°]", "Ir2": "5 P (4 at 2.37 and 1 at 2.43 Å) and 5 La (4 at 3.27 and 1 at 3.37 Å) [distorted IrP₅ square pyramid]", "Zn": "4 P at 2.51 Å, 4 Ir at 3.00 Å and 4 La at 3.26 Å [ZnP₄ tetrahedron, angles 106 to 116°]", "P1 and P2": "4 Ir at 2.37 Å and 4 La at 3.15 Å", "P3": "3 Ir (1 at 2.43 and 2 at 2.51 Å), 2 Zn at 2.51 Å and 4 La at 3.21 Å"}, "shortest_distances_of_other_pairs_Å": {"Ir–Ir": 3.66}, "lowest_mixture_of_other_formulas": [{"formula": "LaIr2P2", "space_group": "C2", "share_of_atoms": 0.518, "formation_energy_eV_per_atom": -1.153, "structure_is_from": "our own calculations"}, {"formula": "LaP", "space_group": "Fm-3m", "share_of_atoms": 0.193, "formation_energy_eV_per_atom": -1.823, "structure_is_from": "the Materials Project"}, {"formula": "IrP2", "space_group": "P2_1/c", "share_of_atoms": 0.144, "formation_energy_eV_per_atom": -0.829, "structure_is_from": "the Materials Project"}, {"formula": "Ir4Zn9", "space_group": "I4/mmm", "share_of_atoms": 0.144, "formation_energy_eV_per_atom": -0.305, "structure_is_from": "our own calculations"}], "energy_above_that_mixture_meV_per_atom": 67}, "notes_on_the_results": {"notes": ["Through its 8 P, La shares faces with 4 La and 5 Ir, edges with 4 La, 2 Ir and 2 Zn, and corners with 4 La, 8 Ir and 4 Zn. Through its 4 P, Ir1 shares edges with 4 La and 4 Zn, and corners with 8 La and 8 Ir (Ir–P–Ir 116 to 122°). Through its 5 P, Ir2 shares faces with 5 La, edges with 4 Ir, and corners with 4 La, 6 Ir (Ir–P–Ir 122 to 128°) and 2 Zn. Through its 4 P, Zn shares edges with 4 La and 4 Ir, and corners with 8 La, 4 Ir and 4 Zn (Zn–P–Zn 116°).", "The formation energy is relative to double hcp La, fcc Ir, hcp Zn and black P (measured enthalpies usually start from red P or else from white P, which lies higher).", "No lower state came from starting with parallel or opposed spins."]}, "run_times": {"relaxation_and_ground_state": ["The learned potential PET-MAD, first guess at the structure, which DFT may not use (10 atoms): 10 s on 4 vCPUs (AMD EPYC).", "r²SCAN single point, 10 runs: from 10 s (10 atoms, 200 k-points, light settings) to 47 s (20 atoms, 98 k-points, spin-polarised, light settings) on 4 vCPUs (AMD EPYC), summing to 3.7 min.", "r²SCAN single point (20 atoms, 128 k-points, spin-polarised, light settings): 20 s on 16 vCPUs (AMD EPYC).", "r²SCAN relaxation (10 atoms, 216 k-points, 4 steps): 27 s on 4 vCPUs (AMD EPYC).", "r²SCAN single point with band energies (10 atoms, 256 k-points, bands at 144 k-points): 15 s on 16 vCPUs (AMD EPYC).", "r²SCAN single point with density of states (10 atoms, 147 k-points, 1,176-point k-mesh for the density of states): 16 s on 4 vCPUs (AMD EPYC).", "r²SCAN+SOC single point with density of states (10 atoms, 147 k-points, 1,176-point k-mesh for the density of states): 39 s on 16 vCPUs (AMD EPYC).", "Together these used 38 vCPU-minutes."]}}